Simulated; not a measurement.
{"formula": "Mg3Pt4B3", "space_group": "I-43d", "property": "electric field gradients and quadrupole couplings", "method": {"name": "r²SCAN", "program": "dft", "known_error": "These runs use's own PAW data, which differ from the ground state's."}, "notes": ["The gradients are for atoms at rest. Vzz is the tensor's principal value of largest size. A coupling is the size of eQVzz/h, for the isotope's tabulated quadrupole moment Q (Stone, IAEA, INDC(NDS)-0833, 2021).", "Spin–orbit coupling is left out, which can move the gradients at and beside Pt. In our tests it moved some heavy elements' by next to nothing, and Bi's in Bi₂Se₃ by over half.", "We haven't compared a gradient at Pt with measurement, so the known error doesn't cover it."], "caution": "Some of these results are doubtful; see the notes after them.", "values": {"sites": {"Mg": {"Vzz_1e21_V_per_m2": 0.77, "asymmetry": 0.0, "isotope": "25Mg", "quadrupole_coupling_size_MHz": 3.69, "highest_NQR_line_MHz": 1.11}, "Pt": {"Vzz_1e21_V_per_m2": 23.4, "asymmetry": 0.0, "Vzz_axis": "along ⟨111⟩"}, "B": {"Vzz_1e21_V_per_m2": -0.82, "asymmetry": 0.0, "isotope": "11B", "quadrupole_coupling_size_MHz": 0.808, "highest_NQR_line_MHz": 0.404}}}, "structure": {"cell": {"a": 8.017}, "sites": [["Mg", "12a", 0.375, 0, 0.25], ["Pt", "16c", 0.0779, 0.0779, 0.0779], ["B", "12b", 0.875, 0, 0.25]], "relaxed_in": "r²SCAN", "starting_structure": "a calculated one from the Open Quantum Materials Database"}, "ground_state": {"method": "r²SCAN", "program": "dft", "energy_above_hull_meV_per_atom": 48, "magnetic_order": "none"}, "notes_on_the_results": {"notes": ["Among the atoms of Pt, Vzz lies along 4 different directions.", "By Löwdin's projections in the DFT code, Pt's d orbitals hold 9.01 electrons, and dxy + dx²−y² − (dxz + dyz)/2 − dz² is −0.29, with z along the axis of Vzz. These counts move charge from anions to cations, so they compare only between sites with like neighbours, and to about 0.03 electron. A positive imbalance makes Vzz more positive, but uneven p orbitals, which aren't counted, often outweigh it.", "The gradient at Pt is what is left of large parts that cancel.", "At Mg and B, a coarser mesh of k-points may change the gradient by up to a quarter, or by 0.04 × 10²¹ V/m² where it is small."]}, "run_times": {"this_property": ["r²SCAN single point with electric field gradients (20 atoms, 9×9×9 k-mesh): 37 s on 4 vCPUs (Intel Xeon).", "r²SCAN single point with electric field gradients on a coarser k-mesh as a check (20 atoms, 7×7×7 k-mesh): 24 s on 4 vCPUs (Intel Xeon).", "r²SCAN single point (20 atoms, 7×7×7 k-mesh): 24 s on 4 vCPUs (AMD EPYC).", "Together these used 5.7 vCPU-minutes."]}}